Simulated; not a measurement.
{"formula": "LaCrO4Cl", "space_group": "C2/m", "property": "band gap", "method": {"name": "HSE06, without phonons or spin–orbit coupling, but for the values that name the coupling", "program": "dft", "known_error": "We have no test on chromates, and in our tests on 35 oxides of other early transition metals with wide gaps, HSE06 lay 1.0 eV above the measured edge of absorption on average."}, "notes": ["The chromate ion also absorbs light below this gap, by an excitation within the ion, so the gap is no edge of absorption.", "HSE06's band edges were sought on its k-mesh, at points where the ground state's bands lie at or near their edges, and where its own levels pointed to a narrower gap. So a place that symmetry doesn't fix is usually taken from those bands, and is only rough.", "Coordinates of k are in the reciprocal axes of the conventional cell."], "values": {"band_gap_eV": 2.87, "gap_type": "indirect", "valence_top_at": "Γ", "conduction_bottom_at": "zone-boundary point k = (0, 0, 0.5)", "least_direct_gap_eV": 3.15, "least_direct_gap_at": "near k = (0.11, 0.25, 0)", "band_gap_with_spin_orbit_eV": 2.86}, "structure": {"cell": {"a": 10.295, "b": 7.448, "c": 6.84, "beta": 104.2}, "sites": [["La", "4i", 0.2257, 0, 0.1276], ["Cr", "4i", 0.3631, 0, 0.7373], ["Cl", "4i", 0.0216, 0, 0.7603], ["O", "4i", 0.2863, 0, 0.501], ["O", "4i", 0.477, 0, 0.2388], ["O", "8j", 0.1821, 0.3253, 0.1421]], "relaxed_in": "r²SCAN", "starting_structure": "a calculated one from the Alexandria database"}, "ground_state": {"method": "r²SCAN", "program": "dft", "energy_above_hull_meV_per_atom": 0, "band_gap_eV": 2.01, "magnetic_order": "none"}, "notes_on_the_results": {"notes": ["The gap with spin–orbit coupling is HSE06's, less the 0.01 eV that the coupling takes from the gap in r²SCAN on this structure."]}, "run_times": {"this_property": ["HSE06 single point with band energies (14 atoms, 45 k-points, bands at 6 k-points): 13 s on 16 vCPUs (AMD EPYC).", "r²SCAN+SOC single point with band energies (14 atoms, 45 k-points, with a search for the band edges over many further k-points): 12 s on 16 vCPUs (AMD EPYC).", "Together these used 6.7 vCPU-minutes.", "Of these, the runs added for a study of the band edges with spin–orbit coupling (methods run: r²SCAN+SOC) used 3.2 vCPU-minutes.", "A calculation may also rest on runs that weren't added for it."]}}